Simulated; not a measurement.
{"step": "tmm* → CH2CCH2* + CH2*", "abbreviations": {"tmm": "trimethylenemethane, C4H6"}, "face": "NiAl(100)", "about": "Part of a network of reactions for the thermal atomic layer deposition of NiAl on itself. The slab was cut from the crystal at rev-vdW-DF2's lattice (a = 2.881 Å), and is 8.6 Å thick, with its lowest 57% of atoms held and Al outermost. In rev-vdW-DF2 its surface energy is 26% above that of the lowest face that was tried, (110), at chemical potentials midway between those of the film's equilibria with its two neighbouring solids. In rev-vdW-DF2's tests of this slab with Cl, CO and an adatom, a finer k-mesh than the energies' moved an energy of adsorption by up to 0.02 eV (1.4%), a wider cell (where the site was the same) by 0.007 eV (0.4%), and more held layers by 0.03 eV (1.9%), where the percentages are of those energies' mean size.", "method": "Plane-wave PAW DFT in our DFT code. rev-vdW-DF2 made the structures and vibrations, from starts that learned potentials proposed, and r²SCAN+rVV10, optB88-vdW and RPBE are single points on those structures. optB88-vdW is close kin to rev-vdW-DF2, so their agreement shows little, and RPBE has no dispersion, so it binds large fragments too weakly. A star marks what is adsorbed. Each fragment is alone in its cell on a clean face, where a film that grows is crowded and rough. Energies are electronic, with no zero-point energy unless they say so. The slab is Al48Ni36, with its lowest 48 atoms held, in a cell of 1.00 nm² by 25 Å, with a dipole correction. Its k-mesh is 2×2 shifted for structures and 3×3 shifted for energies, which are extrapolated from a Gaussian smearing of 0.2 eV. Each energy had a search for lower electronic states. rev-vdW-DF2's also tested for a magnet, and the other methods have spin only where it found one. Wavenumbers are with the slab held still, so by the reduced mass the stretch of a bond to one of its atoms is too low, by up to about half where that atom is much the lighter. Reactants and products are each at their lowest found, and apart, from runs that aren't among those timed here. Atoms count as bonded within 1.22 times the sum of their covalent radii plus 0.1 Å, and hollows of different stacking aren't told apart.", "search": "The learned potential PET-MAD began 18 scans and 40 guesses with the bonds half made, and refined the lowest, which it also tried at 24 other places. Another learned potential climbed from 32 copies of the lowest tops. DFT tried 1 of the lowest paths, and a lower one may exist. Moves between sites and conformers are taken to be faster than the step. One calculator jumped between all these structures, which is the likely cause of any warning on its trajectory's energy.", "known_errors": ["Against 15 barriers of small molecules on Ru, Rh, Ir and NiAl, derived from measurements (three are those of functionals that match molecular beams, one of them RPBE), the mean absolute error was 0.41 eV (46% of the mean size) in rev-vdW-DF2, 0.50 (55%) in r²SCAN+rVV10, 0.35 (39%) in optB88-vdW and 0.16 (18%) in RPBE. On average rev-vdW-DF2 put the 7 from the gas 0.56 eV (77%) too low, the 5 splittings on the surface 0.29 eV (31%) too low and the 3 recombinations 0.28 eV (22%) too high. In rev-vdW-DF2, 29 differences between them of over 0.2 eV (0.87 on average) were 58% off, and 86% had the right sign. So rev-vdW-DF2 missed our pass mark (0.2 eV and 25%, with differences under 50% off and 85% right in sign). RPBE met it. Trends between faces are barely tested. No measured case had a halogen, a precursor or a large ligand, or was on Mo or a silicide.", "A random 162 steps were searched again on PET-MAD alone, about three times as hard and from another seed. In rev-vdW-DF2 its top was over 0.1 eV lower (about 14% of a typical barrier) in 24, and that much higher in 11. Only 10 of the lower ones were converged saddles that lead to the products, and those were at most 0.5 eV lower.", "As a test of the program alone, VASP made r²SCAN+rVV10 single points on the same structures for 1099 steps of smaller fragments without spin. Its barriers differed from our DFT code's by a mean 0.004 eV (0.6% of their mean size), and by at most 0.03."], "outcome": "The top is a saddle that was converged on DFT's forces, with a negative curvature along its mode. DFT relaxations from its two sides gave the structures before and after it. Those could stop at 0.05 eV/Å, so either may be a shelf and no true minimum.", "top_above_the_reactants_eV": {"rev-vdW-DF2": 2.05, "r²SCAN+rVV10": 2.2, "optB88-vdW": 2.0, "RPBE": 2.13, "range": "0.20 eV, 10% of their mean size (0.20 eV without RPBE)"}, "reaction_energy_eV": {"rev-vdW-DF2": 0.24, "r²SCAN+rVV10": 0.26, "optB88-vdW": 0.16, "RPBE": 0.2, "range": "0.10 eV, 47% of their mean size (0.10 eV without RPBE)", "signs": "agree"}, "rates": {"about": "By transition-state theory, at kT/h over the highest in free energy of the top and the two sides, with no tunnelling, diffusion or count of equivalent paths. Where two fragments meet, a constant is per site, and is to be multiplied by both coverages. The adsorbate's atoms vibrate harmonically on a rigid slab, with imaginary modes and those under 50 cm⁻¹ raised to that, which understates the entropy of what is loosely bound.", "°C": [200, 300, 400], "forward": {"rev-vdW-DF2_zero_point_change_to_the_top_eV": -0.14, "rev-vdW-DF2_prefactor_over_the_top_at_300_°C_per_s": "1.1e+13", "log10_rate_constant_per_s": {"rev-vdW-DF2": [-7.3, -3.7, -1.1], "r²SCAN+rVV10": [-9.0, -5.1, -2.3], "optB88-vdW": [-6.9, -3.3, -0.8], "RPBE": [-8.2, -4.4, -1.7], "range": [2.1, 1.8, 1.5], "range_without_RPBE": [2.1, 1.8, 1.5]}}, "backward": {"rev-vdW-DF2_zero_point_change_to_the_top_eV": -0.02, "rev-vdW-DF2_prefactor_over_the_top_at_300_°C_per_s": "6.7e+12", "log10_rate_constant_per_s": {"rev-vdW-DF2": [-6.2, -2.9, -0.5], "r²SCAN+rVV10": [-7.6, -4.0, -1.5], "optB88-vdW": [-6.6, -3.2, -0.8], "RPBE": [-7.5, -3.9, -1.4], "range": [1.4, 1.1, 1.0], "range_without_RPBE": [1.4, 1.1, 1.0]}}}, "in_rev-vdW-DF2": {"apart": {"tmm*": "C to 1 Al (×3)", "CH2*": "C to 2 Al", "CH2CCH2*": "C to 1 Al (×3)"}, "along_the_path": {"before": {"eV_against_the_top_on_the_structures_mesh": -2.09, "parting_C4–C8_Å": 1.43, "bonded": "C to 1 Al (×3)"}, "top": {"eV_against_the_top_on_the_structures_mesh": 0.0, "parting_C4–C8_Å": 2.13, "bonded": "C to 1 Al (×3); C to 2 Al"}, "after": {"eV_against_the_top_on_the_structures_mesh": -0.76, "parting_C4–C8_Å": 3.12, "bonded": "C to 1 Al (×3); C to 2 Al"}}, "at_the_top": {"bonds_to_the_slab_Å": {"C1–Al(s)": [2.13], "C4–Al(s)": [1.98], "C5–Al(s)": [2.04], "C8–Al(s)": [2.06, 2.23]}, "own_bonds_Å": {"C1–C4": 1.46, "C4–C5": 1.5}, "bader_charge_e": -2.62, "bader_charges_e": {"C1": -0.54, "C4": -0.58, "C5": -0.6, "C8": -0.97}, "work_function_eV": {"clean": 4.22, "with_it": 4.05}, "largest_move_of_a_slab_atom_Å": 0.32, "wavenumbers_cm-1": "335i 111 169 204 301 355 375 400 465 526 552 574 638 767 815 871 876 981 1008 1118 1182 1304 1373 1389 2932 2938 2956 2990 3001 3057", "structure_Å": "C1 0.00 0.00 2.16; H2 -0.96 0.54 2.26; H3 0.64 0.16 3.04; C4 -0.11 -1.37 1.66; C5 0.97 -2.36 1.95; H6 1.81 -1.91 2.50; H7 0.62 -3.22 2.54; C8 -1.88 -2.56 1.76; H9 -1.39 -3.16 2.54; H10 -2.62 -1.88 2.21; Al(s) 0.53 0.76 0.25; Al(s) -1.10 -1.53 -0.05; Al(s) 1.38 -3.01 0.07; Al(s) -2.55 -3.70 0.18"}}, "run_times": ["a search for a fragment's poses with the learned potential PET-MAD (94 atoms): 389 s on 16 vCPUs (Intel Xeon).", "a search for a step's saddles with the learned potential PET-MAD (94 atoms): 615 s on 16 vCPUs (Intel Xeon).", "rev-vdW-DF2 search for a saddle and its ends in our DFT code, with the learned potential PET-MAD choosing the steps (94 atoms): 275 s on 16 vCPUs (AMD EPYC).", "rev-vdW-DF2 relaxation of a slab in our DFT code (84 atoms): 53 s on 16 vCPUs (Intel Xeon).", "rev-vdW-DF2 single point on a slab in our DFT code, with a search for lower electronic states, 3 runs (84 to 94 atoms): 25 to 516 s each on 16 vCPUs (AMD EPYC, Intel Xeon).", "r²SCAN+rVV10 single point on a slab in our DFT code, with a search for lower electronic states, 2 runs (84 to 94 atoms): 94 to 214 s each on 16 vCPUs (AMD EPYC, Intel Xeon).", "optB88-vdW single point on a slab in our DFT code, with a search for lower electronic states, 2 runs (84 to 94 atoms): 37 to 48 s each on 16 vCPUs (AMD EPYC).", "RPBE single point on a slab in our DFT code, with a search for lower electronic states, 2 runs (84 to 94 atoms): 33 to 58 s each on 16 vCPUs (AMD EPYC, Intel Xeon).", "searches for saddles and their ends with a learned potential, and not DFT (94 atoms): 20 s on one shared H100.", "rev-vdW-DF2 force constants of an adsorbate by finite differences in our DFT code, 2 runs (94 atoms): 401 to 1,271 s each on 16 vCPUs (AMD EPYC, Intel Xeon)."]}